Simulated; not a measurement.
{"formula": "BaCa4", "space_group": "Immm", "property": "plasma frequency and Fermi velocity", "method": {"name": "r²SCAN", "program": "The DFT code and BoltzTraP2 26.3.1", "known_error": "In our tests on 28 metals, its plasma frequencies missed the measured ones by 13% in the median and were mostly too high, most of all in the magnets Fe and FeSn, at 1.7 and 2.6 times the measured."}, "notes": ["BoltzTraP2 interpolated the bands from 1104 irreducible k-points. The sums over the Fermi surface are at 300 K, without spin–orbit coupling. The plasma frequency is Drude's, unscreened. All electrons are taken to have one mean free path λ, which isn't calculated. Correlations that make electrons heavier are left out.", "These are the figures of the magnetic order that is given, and can change much with that order."], "caution": "The crystal's structure or ground state is in some doubt; see the notes after the results.", "structure": {"cell": {"a": 3.974, "b": 6.532, "c": 18.529}, "sites": [["Ba", "2a", 0, 0, 0], ["Ca", "4i", 0, 0, 0.3974], ["Ca", "4j", 0.5, 0, 0.2137]], "relaxed_in": "r²SCAN", "starting_structure": "a calculated one from the Alexandria database"}, "values": {"plasma_frequency_eV": 1.78, "rms_fermi_velocity_1e5_m_per_s": 2.86, "resistivity_times_mean_free_path_1e-16_ohm_m2": 49.7, "lowest_plasma_frequency_eV": 1.53, "highest_plasma_frequency_eV": 1.98, "resistivity_times_mean_free_path_along_best_axis_1e-16_ohm_m2": 40.4, "resistivity_times_mean_free_path_along_worst_axis_1e-16_ohm_m2": 60.1, "spin_polarisation_of_current_percent": 31}, "ground_state": {"method": "r²SCAN", "program": "dft", "energy_above_hull_meV_per_atom": 23, "magnetic_order": "ferromagnetic"}, "notes_on_the_results": {"notes": ["The plasma frequency is 1.98 eV along b, 1.79 along a and 1.53 along c, with a root mean square of 1.78.", "The resistivity times λ is 40.4 × 10⁻¹⁶ Ω m² along b, 52.7 along a and 60.1 along c, with a harmonic mean of 49.7.", "The mean plasma frequency is 1.44 eV for the majority spin and 1.05 eV for the minority spin, which add in squares. In these sums the two spins have 0.51 and 0.20 states per eV and atom, with root-mean-square velocities of 2.72 and 3.20 × 10⁵ m/s. With one relaxation time, the current's spin polarisation is 31%, in favour of the majority spin.", "The remaining notes are on the crystal's structure and ground state.", "DFT often gives a metal weak moments that the real one lacks, so this one's may not be real."]}, "run_times": {"this_property": ["r²SCAN single point with band energies, 11 runs (5 atoms, 400 k-points, spin-polarised): from 32 s (bands at 66 k-points) to 54 s (bands at 1,104 k-points) on 16 vCPUs (Intel Xeon), summing to 7.4 min.", "BoltzTraP2, band interpolation and Boltzmann transport, 4 runs (5 atoms, 12 bands): from 4 s (166 irreducible k-points) to 9 s (1,104 irreducible k-points) on 4 vCPUs (Intel Xeon), summing to 25 s.", "Together these used 2.0 vCPU-hours."]}}